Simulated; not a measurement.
{"formula": "ZrNbO4", "space_group": "I4_1md", "property": "surface energy and work function", "of": {"face": "(1 0 1)", "terminations": ["half a plane of Nb, with O at 0.92 Å and ZrO2 at 1.17 Å beneath it as cut", "half a plane of Nb, with O at 0.90 Å and NbO2 at 1.11 Å beneath it as cut"]}, "method": {"name": "r²SCAN on a slab", "program": "dft", "known_error": "In our r²SCAN tests on four faces of Fe and Ni, work functions were 0.25 to 1.0 eV too low, and Fe's mean surface energy matched measurement; other magnets' are untested."}, "notes": ["The slab was started in the crystal's magnetic order, and no other was tried at the face.", "The surface stress is rough: in our test on one face of a metal, it went from 0.8 to 1.9 N/m with the mesh and the thickness.", "The moments are sizes, for each element's outermost atoms, however deep those lie. Each is within a sphere whose radius is about 0.4 of its atom's shortest bond, so a change in that bond at the face changes the value by that alone.", "The cut leaves half of one plane on each side, and a face that ends in a whole plane can have very different values.", "The cut breaks 12.5 Nb–O (2.02 to 2.09 Å) and 3.1 Zr–O (2.07 Å) bonds per nm², for the two new faces together.", "The slab's two sides differ, so its energy and stress are their means, and any pair of numbers is in the order of the terminations.", "The slab is bare and stoichiometric. A learned potential (PET-OMat) chose its cut and starting positions, from which r²SCAN relaxed it, with its middle held. A reconstruction may have been missed, and no other thickness was tried.", "The remaining notes are on the crystal's structure and ground state.", "Without a U, r²SCAN can turn an insulating oxide or halide with moments into a metal.", "r²SCAN can give a metal moments that are too large, or that the real one lacks, and can choose the wrong order."], "caution": "Some of these results are doubtful; see the notes after them.", "values": {"mean_surface_energy_J_per_m2": 1.29, "work_function_eV": [3.63, 3.6], "mean_tensile_surface_stress_averaged_over_directions_N_per_m": 0.2, "outer_atoms_move_out_from_slab_middle_A": [{"Nb": -0.81}, {"Nb": -0.54}], "moment_within_spheres_of_topmost_atoms_μB": [{"Nb": 0.24}, {"Nb": 0.15}], "their_moment_within_spheres_in_the_crystal_μB": [{"Nb": 0.47}, {"Nb": 0.47}]}, "structure": {"cell": {"a": 6.839, "c": 6.364}, "sites": [["Zr", "4a", 0, 0, 0], ["Nb", "4a", 0, 0, 0.4985], ["O", "8b", 0, 0.2996, 0.5155], ["O", "8b", 0, 0.305, 0.0009]], "relaxed_in": "r²SCAN", "starting_structure": "a calculated one from the Alexandria database", "slab": {"atoms": 72, "thickness_A": 14.0, "surface_cell": {"a": 5.79, "b": 11.27, "gamma": 101.7}}}, "ground_state": {"method": "r²SCAN", "program": "dft", "energy_above_hull_meV_per_atom": 95, "magnetic_order": "ferromagnetic"}, "notes_on_the_results": {"notes": ["Relaxing forms new Nb–O bonds of 2.15 Å in place of severed ones.", "It moves Nb atoms by up to 1.0 Å, so the values are of a face that has rearranged, and may no longer end as it was cut.", "Another cut of this face gives 1.48 J/m², as the mean of its two sides.", "The remaining notes are on the crystal's structure and ground state.", "Another structure of this formula, one from the Materials Project in space group C2/c, lies 15 meV per atom below the crystal."]}, "run_times": {"this_property": ["The learned potential PET-OMat, first guess at the structure, which DFT may not use (12 atoms): 5 s on 4 vCPUs (AMD EPYC).", "The learned potential PET-OMat, screening and relaxations of candidate slabs, 3 runs (at most 96 atoms): from 51 s (1 face) to 4.4 min (13 faces) on 16 vCPUs (Intel Xeon), summing to 7.6 min.", "r²SCAN relaxation in a fixed cell, 5 runs (spin-polarised, cell with vacuum): from 69 s (36 atoms, 49 k-points, 7 steps) to 26 min (72 atoms, 28 k-points, 24 steps) on 16 vCPUs, summing to 43 min.", "r²SCAN single point, 8 runs (spin-polarised): from 28 s (12 atoms, 1,400 k-points) to 7.2 min (72 atoms, 50 k-points, cell with vacuum) on 16 vCPUs, summing to 19 min.", "Together these used 18 vCPU-hours.", "These runs were for 4 cuts of its faces together."]}}